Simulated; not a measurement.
{"formula": "La4RhTe2Se", "space_group": "P2/m", "property": "relaxed structure and formation energy", "method": {"name": "r²SCAN+rVV10", "program": "dft"}, "notes": ["A learned potential took the relaxation's first steps, and DFT finished it. No distortion of lower symmetry was looked for, except any that an order of spins or orbitals brings, so the crystal may be unstable against one.", "The values with spin–orbit coupling rest on a further run, with no atom moved. All the others leave it out.", "The hull is built from a list of measured and predicted phases of these elements, in the same method. Most of those were relaxed by a learned potential and then loosely by DFT, which in a few left the potential's cell as it was.", "In our tests the cohesive energies of 22 transition metals missed by 0.4 eV per atom on average, and a compound carries its elements' errors in proportion.", "The states at the Fermi level are averaged over about 0.1 eV.", "A label such as La1 counts that element's sites, in the structure's order.", "Our list of phases has no other structure of this formula, so none was compared."], "structure": {"cell": {"a": 7.735, "b": 4.297, "c": 7.877, "beta": 109.63}, "sites": [["La", "2m", 0.256, 0, 0.769], ["La", "2n", 0.2162, 0.5, 0.2071], ["Rh", "1a", 0, 0, 0], ["Te", "1f", 0, 0.5, 0.5], ["Te", "1g", 0.5, 0, 0.5], ["Se", "1e", 0.5, 0.5, 0]], "relaxed_in": "r²SCAN+rVV10", "before_relaxation": {"source": "a calculated one from the Alexandria database", "space_group": "P2/m", "cell": {"a": 7.701, "b": 4.337, "c": 7.857, "beta": 108.56}, "sites": [["La", "2m", 0.2504, 0, 0.7742], ["La", "2n", 0.2251, 0.5, 0.2144], ["Rh", "1a", 0, 0, 0], ["Te", "1f", 0, 0.5, 0.5], ["Te", "1g", 0.5, 0, 0.5], ["Se", "1e", 0.5, 0.5, 0]]}}, "values": {"formation_energy_eV_per_atom": -1.651, "energy_above_hull_meV_per_atom": 33, "cohesive_energy_eV_per_atom": 5.46, "band_gap_eV": 0.0, "states_at_fermi_level_per_eV_per_atom": 0.72, "unenhanced_sommerfeld_coefficient_mJ_per_K2_per_mol_of_atoms": 1.69, "density_g_per_cm3": 6.69, "volume_Å3_per_atom": 30.82, "magnetic_order": "none", "formation_energy_with_spin_orbit_eV_per_atom": -1.648, "band_gap_with_spin_orbit_eV": 0.0, "states_at_fermi_level_with_spin_orbit_per_eV_per_atom": 0.71, "dimensions_of_bonding": 3, "is_polar": false, "nearest_neighbours_Å": {"La–Rh": 2.87, "La–Se": 3.03, "La–Te": 3.19}, "neighbours": {"La1": "2 Se at 3.03 Å, 1 Rh at 3.11 Å and 3 Te (2 at 3.19 and 1 at 3.28 Å)", "La2": "2 Rh at 2.87 Å, 1 Se at 3.14 Å, 3 Te (1 at 3.27 and 2 at 3.37 Å) and 1 La at 3.81 Å", "Rh": "6 La (4 at 2.87 and 2 at 3.11 Å) [octahedron, angles 83 to 97°]", "Te1": "6 La (4 at 3.19 and 2 at 3.27 Å)", "Te2": "6 La (2 at 3.28 and 4 at 3.37 Å)", "Se": "6 La (4 at 3.03 and 2 at 3.14 Å)"}, "lowest_mixture_of_other_formulas": [{"formula": "LaTe", "space_group": "Fm-3m", "share_of_atoms": 0.5, "formation_energy_eV_per_atom": -1.842, "structure_is_from": "the Materials Project"}, {"formula": "LaRh", "space_group": "P6_3/mmc", "share_of_atoms": 0.25, "formation_energy_eV_per_atom": -0.777, "structure_is_from": "Alexandria"}, {"formula": "LaSe", "space_group": "Fm-3m", "share_of_atoms": 0.25, "formation_energy_eV_per_atom": -2.274, "structure_is_from": "the Materials Project"}], "energy_above_that_mixture_meV_per_atom": 33}, "notes_on_the_results": {"notes": ["Through its 3 Te and 2 Se, La1 shares edges with 8 La, and corners with 9 La (La–Se/Te–La 83 to 180°). Through its 3 Te and 1 Se, La2 shares edges with 5 La, and corners with 10 La (La–Se/Te–La 79 to 180°). That count leaves out Rh.", "The formation energy is relative to double hcp La, fcc Rh, trigonal Te and trigonal Se.", "No lower state came from starting with parallel or opposed spins. The first, coarse run had moments, which died in the relaxation."], "on_the_method": {"known_error": "On compounds with a large volume per atom in our tests, it missed measured formation enthalpies by 0.06 eV per atom and volumes by 1.7% on average. Its competing phases and elements may have used any of our builds. Put on one zero, their energies agreed within 0.13 meV per atom in nine of ten, but about one magnetic run in fifty ended in another state."}}, "run_times": {"relaxation_and_ground_state": ["The learned potential PET-MAD, first guess at the structure, which DFT may not use (8 atoms): 15 s on 4 vCPUs (AMD EPYC).", "r²SCAN+rVV10 single point, 4 runs (8 atoms): from 13 s (140 k-points, light settings) to 20 s (36 k-points, spin-polarised) on 4 vCPUs (AMD EPYC), summing to 62 s.", "r²SCAN+rVV10 single point, 9 runs: from 9 s (8 atoms, 140 k-points, spin-polarised, light settings) to 30 s (16 atoms, 70 k-points, spin-polarised, light settings) on 16 vCPUs (AMD EPYC), summing to 2.6 min.", "r²SCAN+rVV10 relaxation, 2 runs (8 atoms, 144 k-points, spin-polarised, 7 steps): 42 to 43 s each on 16 vCPUs (AMD EPYC).", "r²SCAN+rVV10 single point with band energies (8 atoms, 180 k-points, bands at 265 k-points): 16 s on 16 vCPUs (AMD EPYC).", "r²SCAN+rVV10 single point with density of states (8 atoms, 80 k-points, 640-point k-mesh for the density of states): 11 s on 16 vCPUs (AMD EPYC).", "r²SCAN+rVV10+SOC single point with density of states (8 atoms, 80 k-points, 640-point k-mesh for the density of states): 44 s on 16 vCPUs (AMD EPYC).", "Together these used 89 vCPU-minutes."]}}